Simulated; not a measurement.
{"material": "ZrO2 with Y on 6.25% of the cation sites and Nb on 6.25% of the cation sites, as a (001) film at +2% biaxial strain", "series": ["Fluorite oxides with 2 Y on cation sites and 2 Nb on cation sites, in a cell of 32 formula units, as a (001) film at +2% strain: the host changes", "ZrO2 with 2 Y on cation sites and 2 Nb on cation sites, in a cell of 32 formula units, as a (001) film: the strain changes", "ZrO2 with 2 X on cation sites and 2 Nb on cation sites, in a cell of 32 formula units, as a (001) film at +2% strain: the element X changes"], "method": "Plane-wave PAW DFT in our DFT code, with static nuclei, in a neutral periodic cell of 32 formula units, Zr28Y2Nb2O64. Structures were searched with the learned potential PET-MAD, which also proposed the steps, and relaxed on r²SCAN+rVV10's forces at the k-point (¼, ¼, ¼). Values in r²SCAN, PBEsol and LDA are each relaxed again in that functional, on its own lattice, and HSE06's are single points on the r²SCAN+rVV10 structures. Energies, gaps and charges are taken on four k-points that include Γ, after a search for lower electronic states, which also tries spin in the main method, and in the others if the gap is narrow. A gap is between the last filled and the first empty level there, a defect's included. The smooth cutoff is centred at 570 eV, or 510 eV in HSE06. The film is a bulk cell with no surfaces, whose plane is held at this strain from the same composition's stress-free polar phase (positive is tensile). It can stretch and shear out of that plane. The polar phase's long axis is a, its polar and spacer layers alternate along b, and its polar axis is c. Space groups are those of the pure oxides. Each phase was tested for a plateau by relaxing its atoms further, towards 0.001 eV/Å, and then its cell if they moved, and any fall of over 0.5 meV per formula unit was kept. The cations are in one fixed quasi-random arrangement. Coordinations are Hoppe's effective ones, with their weighted bond lengths. The search for the tetragonal phase leans against forms in which Hf and Zr lose their eighth bond, and of two searches for a sevenfold phase, one that keeps it whole is preferred to one that half collapses. Each rival phase is clamped to the same plane, in the lowest of the orientations that fit it best. The polar phase has the film's named orientation, and is listed again in its own lowest one, which is the fair match for its rivals. Lattices are in the first one's axes. The orientations that are tried follow the pure phase's shape and symmetry, so with dopants or vacancies an untried one can lie lower. The other methods keep the main one's orientations, which needn't be their lowest, as the functionals differ in how far they favour a denser one. A phase that wasn't found may last in an orientation that fits less well. Two cells' levels are lined up by the mean electrostatic potential at their O atoms. There is no vibrational, surface or interface energy.", "known_errors": ["The checks against measurements give mean differences, for r²SCAN+rVV10 unless another method is named. Our marks were set beforehand. A value's is in brackets, and changes between compositions or stresses have to be within 50% of their size, with 80% going the right way.", "The polar phase's lattice constants, against measured ones of HfO2 with Ce, Y or Zr and of ZrO2: 0.6% off on 16 values (mark 1%). This met our marks.", "The HSE06 gap, against a film of Hf0.5Zr0.5O2: 6% too high on 1 value (mark 10%). This met our marks.", "The tetragonal phase's energy over the monoclinic's at 0 K, against the heats of that change in hot HfO2 and ZrO2: 28% too high on 2 values (mark 30%); the change is 98% off. This missed our marks.", "Whether the dopants with which one lab found a high remanent polarisation (Y, La, Sr, Ba, Nd, Sm and Er) favour polar over monoclinic HfO2, at 6.25%, more than those with a low one (Al, Ga, In, Mg, Co and Ni): 42 of 42 pairs go the right way. This met our marks. The order within either group wasn't tested.", "Which way HfO2's phases move with more Y, Sr, Ba, Mg or Ce, against experiment: 5 of 6 go the right way. This met our marks. The wrong one is Mg's.", "Other dopants weren't checked, nor the effects of vacancies or strain.", "VASP's r²SCAN+rVV10 differs by 6% on 23 energies (of 36 meV per formula unit on average).", "In undoped crystals, on 33 energies (of 47 meV per formula unit on average), the differences from the RPA are 6% for r²SCAN+rVV10, 33% for r²SCAN, 13% for PBEsol, 35% for LDA and 50% for HSE06.", "A doped cell's stress-free phases are searched twice, the second time harder. So a lower form may remain.", "Another quasi-random arrangement of the dopants changed 84 energies between phases by 24% on average, and 28 meV per formula unit at most."], "energy_over_the_polar_phase_meV_per_formula_unit": {"monoclinic (P2₁/c)": {"r²SCAN+rVV10": -56.7, "r²SCAN": -72.3, "PBEsol": -75.7, "LDA": -64.4, "HSE06": -90.4, "methods_agree_on_the_sign": "yes"}, "antipolar orthorhombic (Pbca)": {"r²SCAN+rVV10": -16.0, "r²SCAN": -7.7, "PBEsol": -14.1, "LDA": -19.2, "HSE06": -3.5, "methods_agree_on_the_sign": "yes"}, "best-oriented polar": {"r²SCAN+rVV10": -10.7, "r²SCAN": -10.5, "PBEsol": -9.9, "LDA": -9.5, "HSE06": -11.6, "methods_agree_on_the_sign": "yes"}}, "lowest_of_these": {"r²SCAN+rVV10": "monoclinic", "r²SCAN": "monoclinic", "PBEsol": "monoclinic", "LDA": "monoclinic", "HSE06": "monoclinic"}, "changes": {"from": "ZrO2 with Y on 6.25% of the cation sites and Nb on 6.25% of the cation sites, as a (001) film at 0% biaxial strain", "the monoclinic (P2₁/c) phase's energy over that of the polar phase in the film's named orientation, in meV per formula unit": {"r²SCAN+rVV10": -32.8, "r²SCAN": -35.7, "PBEsol": -34.6, "LDA": -35.0, "HSE06": -44.3, "methods_agree_on_the_sign": "yes"}, "the antipolar orthorhombic (Pbca) phase's energy over that of the polar phase in the film's named orientation, in meV per formula unit": {"r²SCAN+rVV10": -4.0, "r²SCAN": -0.5, "PBEsol": -4.6, "LDA": -7.1, "HSE06": 0.9, "methods_agree_on_the_sign": "too close to tell"}, "the best-oriented polar phase's energy over that of the polar phase in the film's named orientation, in meV per formula unit": {"r²SCAN+rVV10": -10.7, "r²SCAN": -10.5, "PBEsol": -9.9, "LDA": -9.5, "HSE06": -11.6, "methods_agree_on_the_sign": "yes"}, "the polar phase's gap, in eV": {"r²SCAN+rVV10": 0.03, "r²SCAN": 0.06, "PBEsol": 0.03, "LDA": -0.01, "HSE06": 0.02, "methods_agree_on_the_sign": "too close to tell"}, "the polar phase's last filled and first empty levels, in eV": {"HSE06": [-0.03, -0.01]}}, "phases": {"polar orthorhombic (Pca2₁)": {"search": "PET-MAD relaxed 17 starts, of which 17 kept this phase, and r²SCAN+rVV10 refined 1.", "r²SCAN+rVV10": {"a_b_c_A": [5.381, 5.17, 5.036], "angles_deg": [89.8, 90.0, 90.0], "volume_per_cation_site_A3": 35.03, "by_element": {"Y": {"coordination": 6.7, "bond_A": 2.282, "bader_charge_e": 2.26}, "Zr": {"coordination": 6.5, "bond_A": 2.154, "bader_charge_e": 2.69}, "Nb": {"coordination": 5.9, "bond_A": 2.03, "bader_charge_e": 2.87}, "O": {"coordination": 3.2, "bond_A": 2.149, "bader_charge_e": -1.34}}, "mean_anion_shifts_from_fluorite_A": {"tetragonal_along_a": 0.384, "polar_along_c": 0.255, "antipolar_along_c": 0.254}, "mean_stress_in_the_plane_GPa": 7.5, "rms_shift_from_the_pure_phase_A": 0.09}, "r²SCAN": {"a_b_c_A": [5.398, 5.182, 5.056], "angles_deg": [89.8, 90.2, 90.0]}, "PBEsol": {"a_b_c_A": [5.367, 5.16, 5.021], "angles_deg": [89.8, 90.0, 90.0]}, "LDA": {"a_b_c_A": [5.321, 5.124, 4.973], "angles_deg": [89.8, 89.9, 90.0]}, "gap_eV": {"r²SCAN+rVV10": 3.62, "r²SCAN": 3.66, "PBEsol": 3.19, "LDA": 3.17, "HSE06": 4.71}}, "monoclinic (P2₁/c)": {"search": "PET-MAD relaxed 21 starts, of which 21 kept this phase, and r²SCAN+rVV10 refined 2.", "r²SCAN+rVV10": {"a_b_c_A": [5.381, 5.17, 5.159], "angles_deg": [90.3, 99.4, 90.0], "volume_per_cation_site_A3": 35.4, "by_element": {"Y": {"coordination": 6.7, "bond_A": 2.252, "bader_charge_e": 2.24}, "Zr": {"coordination": 6.6, "bond_A": 2.139, "bader_charge_e": 2.68}, "Nb": {"coordination": 6.3, "bond_A": 2.037, "bader_charge_e": 2.88}, "O": {"coordination": 3.4, "bond_A": 2.138, "bader_charge_e": -1.33}}, "mean_stress_in_the_plane_GPa": 0.0}, "r²SCAN": {"a_b_c_A": [5.398, 5.182, 5.171], "angles_deg": [90.3, 99.5, 90.0]}, "PBEsol": {"a_b_c_A": [5.367, 5.16, 5.151], "angles_deg": [90.3, 99.8, 90.0]}, "LDA": {"a_b_c_A": [5.321, 5.124, 5.114], "angles_deg": [90.3, 99.9, 90.0]}, "gap_eV": {"r²SCAN+rVV10": 3.5, "r²SCAN": 3.51, "PBEsol": 3.06, "LDA": 3.06, "HSE06": 4.56}, "last_filled_and_first_empty_levels'_shifts_from_the_polar_phase_eV": {"HSE06": [0.04, -0.1]}}, "antipolar orthorhombic (Pbca)": {"search": "PET-MAD relaxed 18 starts, of which 18 kept this phase, and r²SCAN+rVV10 refined 1.", "r²SCAN+rVV10": {"a_b_c_A": [5.381, 5.17, 4.957], "volume_per_cation_site_A3": 34.48, "by_element": {"Y": {"coordination": 6.9, "bond_A": 2.284, "bader_charge_e": 2.25}, "Zr": {"coordination": 6.7, "bond_A": 2.162, "bader_charge_e": 2.69}, "Nb": {"coordination": 6.6, "bond_A": 2.062, "bader_charge_e": 2.87}, "O": {"coordination": 3.4, "bond_A": 2.156, "bader_charge_e": -1.34}}, "mean_stress_in_the_plane_GPa": 7.3}, "r²SCAN": {"a_b_c_A": [5.398, 5.182, 4.971]}, "PBEsol": {"a_b_c_A": [5.367, 5.16, 4.946]}, "LDA": {"a_b_c_A": [5.321, 5.124, 4.909]}, "gap_eV": {"r²SCAN+rVV10": 3.53, "r²SCAN": 3.52, "PBEsol": 3.1, "LDA": 3.11, "HSE06": 4.62}, "last_filled_and_first_empty_levels'_shifts_from_the_polar_phase_eV": {"HSE06": [-0.08, -0.16]}}, "tetragonal (P4₂/nmc)": {"search": "PET-MAD relaxed 1 start, of which 0 kept this phase, and r²SCAN+rVV10 refined 1.", "not_found": "In r²SCAN+rVV10 it relaxed to a structure nearer to the monoclinic phase. It ended 0.08 Å rms from the pure monoclinic phase, with 0 atoms over 0.7 Å from its sites, and 10% of the way to the tetragonal phase. That end lies at -58.0 meV per formula unit from the polar phase."}, "best-oriented polar": {"search": "PET-MAD relaxed 18 starts, of which 18 kept this phase, and r²SCAN+rVV10 refined 2.", "r²SCAN+rVV10": {"a_b_c_A": [5.381, 5.17, 5.011], "angles_deg": [89.7, 90.0, 90.0], "volume_per_cation_site_A3": 34.85, "by_element": {"Y": {"coordination": 6.7, "bond_A": 2.277, "bader_charge_e": 2.26}, "Zr": {"coordination": 6.5, "bond_A": 2.152, "bader_charge_e": 2.69}, "Nb": {"coordination": 6.0, "bond_A": 2.033, "bader_charge_e": 2.87}, "O": {"coordination": 3.3, "bond_A": 2.146, "bader_charge_e": -1.34}}, "mean_stress_in_the_plane_GPa": 5.9}, "r²SCAN": {"a_b_c_A": [5.398, 5.182, 5.027], "angles_deg": [89.7, 90.0, 90.0]}, "PBEsol": {"a_b_c_A": [5.367, 5.16, 4.997], "angles_deg": [89.7, 90.0, 90.0]}, "LDA": {"a_b_c_A": [5.321, 5.124, 4.954], "angles_deg": [89.7, 90.0, 90.0]}, "gap_eV": {"r²SCAN+rVV10": 3.63, "r²SCAN": 3.66, "PBEsol": 3.2, "LDA": 3.18, "HSE06": 4.72}, "last_filled_and_first_empty_levels'_shifts_from_the_polar_phase_eV": {"HSE06": [-0.02, 0.0]}}, "non-polar orthorhombic (Pbcn)": {"not_found": "It wasn't found without stress, so it wasn't tried as a film."}}, "r²SCAN+rVV10_structure_of_the_polar_phase": {"cell_A": [[10.762, 0.0, 0.0], [0.0, 10.341, 0.0], [-0.005, 0.04, 10.072]], "fractional_positions": {"Y": "0.0124 0.0069 0.0013; 0.5131 0.5031 0.4997", "Zr": "0.0156 0.0079 0.5009; 0.9850 0.2441 0.2516; 0.9880 0.2429 0.7499; 0.0133 0.5068 0.0016; 0.0135 0.5083 0.4998; 0.9840 0.7448 0.2544; 0.9825 0.7422 0.7504; 0.2349 0.0068 0.2484; 0.2355 0.0071 0.7496; 0.2624 0.2401 0.9951; 0.2669 0.2392 0.4967; 0.2338 0.5060 0.7522; 0.2674 0.7431 0.9988; 0.2633 0.7445 0.5017; 0.5150 0.0084 0.0000; 0.5133 0.0057 0.4960; 0.4882 0.2421 0.2509; 0.4852 0.2411 0.7504; 0.5132 0.5069 0.9994; 0.4881 0.7437 0.2487; 0.7367 0.0106 0.2496; 0.7391 0.0078 0.7531; 0.7654 0.2459 0.0018; 0.7662 0.2425 0.5025; 0.7355 0.5100 0.2491; 0.7343 0.5056 0.7494; 0.7670 0.7445 0.9989; 0.7621 0.7422 0.4990", "Nb": "0.2342 0.5068 0.2505; 0.4850 0.7424 0.7483", "O": "0.1415 0.1477 0.1295; 0.1128 0.1409 0.3757; 0.1399 0.1386 0.6233; 0.1210 0.1493 0.8711; 0.0698 0.4133 0.1830; 0.1857 0.4098 0.4166; 0.0708 0.4054 0.6729; 0.1811 0.4081 0.9265; 0.1496 0.6329 0.1289; 0.1094 0.6400 0.3750; 0.1407 0.6382 0.6252; 0.1085 0.6397 0.8775; 0.0759 0.9007 0.1860; 0.1838 0.9075 0.4300; 0.0691 0.9050 0.6764; 0.1886 0.9027 0.9217; 0.3884 0.1184 0.1238; 0.3626 0.0993 0.3748; 0.3894 0.1089 0.6241; 0.3635 0.1057 0.8753; 0.3129 0.3608 0.1766; 0.4279 0.3274 0.4216; 0.3209 0.3483 0.6701; 0.4290 0.3428 0.9261; 0.3915 0.6103 0.1263; 0.3491 0.6082 0.3694; 0.3917 0.6228 0.6320; 0.3611 0.6100 0.8748; 0.3250 0.8492 0.1678; 0.4322 0.8386 0.4254; 0.3220 0.8433 0.6786; 0.4382 0.8386 0.9167; 0.6381 0.1412 0.1237; 0.6110 0.1384 0.3732; 0.6399 0.1311 0.6240; 0.6095 0.1408 0.8751; 0.5665 0.4069 0.1765; 0.6877 0.4004 0.4195; 0.5752 0.3986 0.6849; 0.6818 0.4112 0.9305; 0.6397 0.6392 0.1195; 0.6172 0.6476 0.3697; 0.6392 0.6446 0.6293; 0.6025 0.6448 0.8696; 0.5696 0.9077 0.1754; 0.6807 0.9083 0.4277; 0.5626 0.8932 0.6786; 0.6819 0.9100 0.9279; 0.8821 0.1175 0.1314; 0.8622 0.1099 0.3784; 0.8924 0.1091 0.6272; 0.8571 0.1166 0.8727; 0.8228 0.3511 0.1732; 0.9361 0.3417 0.4286; 0.8211 0.3439 0.6757; 0.9348 0.3434 0.9271; 0.8925 0.6151 0.1248; 0.8614 0.6082 0.3757; 0.8885 0.6091 0.6245; 0.8572 0.6044 0.8759; 0.8205 0.8480 0.1737; 0.9305 0.8433 0.4277; 0.8161 0.8451 0.6746; 0.9259 0.8344 0.9192"}}, "run_times": ["one phase's search with PET-MAD, and its r²SCAN+rVV10 relaxations in our DFT code, 3 runs (96 atoms): 204 to 312 s each on 4 vCPUs (AMD EPYC).", "one phase's search with PET-MAD, and its r²SCAN+rVV10 relaxations in our DFT code, 7 runs (96 atoms): 144 to 437 s each on 8 vCPUs (AMD EPYC).", "tighter r²SCAN+rVV10 relaxations of the phases in our DFT code, 5 runs (96 atoms): 42 to 72 s each on 8 vCPUs (AMD EPYC, Intel Xeon).", "one phase's r²SCAN+rVV10 relaxations in our DFT code as a clamped film, with starts and steps from PET-MAD, 5 runs (96 atoms): 254 to 789 s each on 8 vCPUs (Intel Xeon).", "r²SCAN+rVV10 single points in our DFT code, with a search for lower electronic states and Bader charges (96 atoms): 1,530 s on 8 vCPUs (AMD EPYC).", "the phases, bands and saddle relaxed again in r²SCAN, in our DFT code, with steps from PET-MAD (96 atoms): 6,865 s on 8 vCPUs (AMD EPYC).", "tighter r²SCAN relaxations of the phases in our DFT code (96 atoms): 237 s on 8 vCPUs (AMD EPYC).", "r²SCAN single points in our DFT code, with a search for lower electronic states (96 atoms): 760 s on 8 vCPUs (AMD EPYC 9755).", "the phases, bands and saddle relaxed again in PBEsol, in our DFT code, with steps from PET-MAD (96 atoms): 4,903 s on 8 vCPUs (AMD EPYC).", "tighter PBEsol relaxations of the phases in our DFT code (96 atoms): 138 s on 8 vCPUs (AMD EPYC).", "PBEsol single points in our DFT code, with a search for lower electronic states (96 atoms): 127 s on 8 vCPUs (AMD EPYC 9755).", "the phases, bands and saddle relaxed again in LDA, in our DFT code, with steps from PET-MAD (96 atoms): 5,049 s on 8 vCPUs (AMD EPYC).", "tighter LDA relaxations of the phases in our DFT code (96 atoms): 116 s on 8 vCPUs (AMD EPYC).", "LDA single points in our DFT code, with a search for lower electronic states (96 atoms): 158 s on 8 vCPUs (AMD EPYC).", "HSE06 single points in our DFT code, with a search for lower electronic states, 2 runs (96 atoms): 57 to 71 s each on one H100."]}